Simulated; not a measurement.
{"formula": "Ag8SnTe6", "space_group": "Pmn2_1", "property": "spin–orbit splittings at the band edges", "method": {"name": "r²SCAN with spin–orbit coupling", "program": "dft", "known_error": "In our tests on 11 semiconductors with no atom heavier than tellurium, r²SCAN's split-off energies were typically 5% under the measured ones (in Carrier and Wei, arXiv:cond-mat/0403409), while its gaps are usually too narrow, and its spin splittings have had only one test against measurement (Sakano et al., arXiv:1205.3005)."}, "notes": ["The bands, and so the gap, were made self-consistent with spin–orbit coupling, with no atom moved.", "Coordinates of k are in the reciprocal axes of the conventional cell.", "The remaining notes are on the crystal's structure and ground state.", "r²SCAN+rVV10 puts Cu's and Ag's filled d levels too high, so such a compound's gap is typically 0.6 to 1.1 eV too narrow, and can close."], "caution": "Some of these results are doubtful; see the notes after them.", "values": {"r²SCAN_gap_without_the_coupling_eV": 0.46, "r²SCAN_gap_with_the_coupling_eV": 0.38, "valence_top_at": "near k = (0, 0.01, 0)", "conduction_bottom_at": "near k = (0, 0.01, 0)", "valence_spin_splitting_meV": 5, "valence_spin_splitting_coefficient_α_eV_Å": 0.33, "conduction_spin_splitting_meV": 6, "conduction_spin_splitting_coefficient_α_eV_Å": 0.37}, "structure": {"cell": {"a": 8.429, "b": 8.226, "c": 11.625}, "sites": [["Ag", "2a", 0, 0.1228, 0], ["Ag", "2a", 0, 0.1873, 0.415], ["Ag", "4b", 0.1761, 1.0185, 0.2114], ["Ag", "4b", 0.2282, 0.6159, 0.8336], ["Ag", "4b", 0.2418, 0.6898, 0.0857], ["Sn", "2a", 0, 0.7448, 0.4782], ["Te", "2a", 0, 0.0131, 0.6145], ["Te", "2a", 0, 0.3163, 0.1982], ["Te", "2a", 0, 0.5027, 0.6365], ["Te", "2a", 0, 0.7951, 0.9536], ["Te", "4b", 0.2362, 0.257, 0.8464]], "relaxed_in": "r²SCAN+rVV10", "starting_structure": "a calculated one from the Alexandria database"}, "ground_state": {"method": "r²SCAN+rVV10", "program": "dft", "energy_above_hull_meV_per_atom": 44, "magnetic_order": "none"}, "notes_on_the_results": {"notes": ["r²SCAN's gap with the coupling, 0.38 eV, is well under HSE06's with spin–orbit coupling, 0.65, which can make the spin splittings many times too large.", "Without the coupling, neither edge is a threefold level that lies clear of the other bands, so no split-off energy is given.", "Spins at the valence edge: the band's two branches lie 5.3 meV apart. The edge lies 0.008 Å⁻¹ from Γ, where time reversal makes them meet, and under 1 meV higher than the band there. Near Γ they part by 2αk, with a linear coefficient α of 0.33 eV Å along [0 1 0] and next to nothing across it. The spins keep mostly to one axis, along [1 0 0]. Their component along it makes up 100% of their squared length, with each direction of k weighted by its splitting squared. Rashba's pattern makes up 50% of the spins' squared length, with the same weights.", "Spins at the conduction edge: the band's two branches lie 5.8 meV apart. The edge lies 0.008 Å⁻¹ from Γ, where time reversal makes them meet, and 1.5 meV lower than the band there. Near Γ they part by 2αk, with a linear coefficient α of 0.37 eV Å along [0 1 0], 0.25 along [1 0 0], and next to nothing at right angles to both. The spins circle round the point at right angles to k, in Rashba's pattern. Their component along any one axis makes up at most 70% of their squared length, with each direction of k weighted by its splitting squared. Rashba's pattern makes up 96% of the spins' squared length, with the same weights.", "The remaining notes are on the crystal's structure and ground state.", "The crystal's relaxation moved far from the starting structure.", "The ground state's band edges weren't searched for again with spin–orbit coupling, so its gap with that may be too wide."]}, "run_times": {"this_property": ["r²SCAN single point (30 atoms, 18 k-points): 34 s on 4 vCPUs (AMD EPYC).", "r²SCAN single point (30 atoms, 72 k-points): 33 s on 16 vCPUs (AMD EPYC).", "r²SCAN single point with band energies, 2 runs (30 atoms, 36 k-points): 24 s (bands at 4 k-points) and 54 s (bands at 66 k-points) on 16 vCPUs (AMD EPYC).", "r²SCAN+SOC single point with band energies (30 atoms, 24 k-points, with a search for the band edges over many further k-points): 10 min on 16 vCPUs (AMD EPYC).", "Together these used 3.3 vCPU-hours."]}}